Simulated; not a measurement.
{"formula": "Bi2O2(TeO3)", "space_group": "Aem2", "property": "effective masses", "method": {"name": "r²SCAN+rVV10 without spin–orbit coupling or phonons, as the bare bands' conductivity masses, averaged over each edge's carriers at 300 K", "program": "The DFT code and BoltzTraP2 26.3.1", "known_error": "In our tests against HSE06 with spin–orbit coupling, r²SCAN's mean masses were 8% off for the electrons of 12 semiconductors and 13% off for the holes of nine, which were mostly too light."}, "notes": ["The layers lie in the bc plane.", "A carrier's mass is the harmonic mean over directions.", "The distance to the next band is the least at one k-point, among the states within 0.1 eV of the edge.", "Spin–orbit coupling on its heavy atoms can change the masses markedly.", "Coordinates of k are in the reciprocal axes of the conventional cell.", "The remaining notes are on the crystal's structure and ground state.", "Without spin–orbit coupling, a wide gap in r²SCAN+rVV10 of an oxide of Bi is typically within about 10% of the measured edge of absorption."], "values": {"electron_mass_mₑ": 0.84, "electron_masses_by_direction_mₑ": {"along c": 0.53, "along b": 0.75, "along a": 2.6}, "electron_mass_within_layers_mₑ": 0.62, "electron_density_of_states_mass_mₑ": 0.92, "effective_density_of_conduction_states_at_300_K_per_cm3": 2.2e+19, "conduction_bottom_at": "zone-boundary point k = (0.5, 1, 0)", "distance_to_the_next_conduction_band_eV": 0.95, "hole_mass_mₑ": 1.8, "hole_masses_by_direction_mₑ": {"along a": 1.2, "along b": 1.8, "along c": 4.1}, "hole_mass_within_layers_mₑ": 2.5, "hole_density_of_states_mass_mₑ": 1.8, "effective_density_of_valence_states_at_300_K_per_cm3": 6.2e+19, "valence_top_at": "zone-boundary point k = (0.5, 1, 0)", "distance_to_the_next_valence_band_eV": 0.22}, "structure": {"cell": {"a": 11.542, "b": 16.442, "c": 5.497}, "sites": [["Bi", "4c", 0.1208, 0.25, 0], ["Bi", "4c", 0.3763, 0.25, 0.4822], ["Bi", "8d", 0.1088, 0.085, 0.4682], ["Te", "8d", 0.3685, 0.0797, 0.9602], ["O", "4a", 0, 0, 0.2671], ["O", "4c", 0.2095, 0.25, 0.3492], ["O", "8d", 0.0186, 0.1606, 0.1884], ["O", "8d", 0.2349, 0.0454, 0.1216], ["O", "8d", 0.2965, 0.1593, 0.7682], ["O", "8d", 0.4336, 0.1449, 0.2061]], "relaxed_in": "r²SCAN+rVV10", "starting_structure": "a measured one from the Crystallography Open Database"}, "ground_state": {"method": "r²SCAN+rVV10", "program": "dft", "energy_above_hull_meV_per_atom": 0, "magnetic_order": "none"}, "run_times": {"this_property": ["r²SCAN+rVV10 single point with band energies, 6 runs (32 atoms, 24 k-points): from 14 s (bands at 4 k-points) to 2.0 min (bands at 320 k-points) on 16 vCPUs, summing to 7.3 min.", "BoltzTraP2, band interpolation and Boltzmann transport (32 atoms, 6 bands, 307 irreducible k-points): 8 s on 4 vCPUs (AMD EPYC).", "Together these used 2.0 vCPU-hours."]}}